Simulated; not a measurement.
{"formula": "RbF", "space_group": "Fm-3m", "property": "the optical frequencies, with the atoms that move in each", "method": {"name": "lattice dynamics at Γ, starting from the crystal as relaxed in revPBE", "program": "our DFT code", "run_in": "revPBE", "as_run": ["Our DFT code calculated the vibrations at Γ by perturbation theory in revPBE, for the relaxed crystal."], "in_general": "The harmonic frequencies at the zone centre of the primitive cell are calculated in the ground state's own method and magnetic order, for a metal or an insulator. They leave out the longitudinal shift, anharmonicity and the rest of the zone, so they can't show that a crystal is stable. Against 15 or more crystals' measurements, r²SCAN's and HSE06's highest frequency was typically 2 or 3% off, more if soft. Our DFT code gives the force constants, or VASP the forces on displaced atoms, from which our own scripts take them. The scripts impose the crystal's symmetry and the acoustic sum rule, and find the modes."}, "notes": ["Our DFT code calculated the vibrations at Γ by perturbation theory in revPBE, for the relaxed crystal."], "values": {"lowest_optical_vibration_at_Γ_in_cm⁻¹": 110, "highest_vibration_at_Γ_without_the_longitudinal_shift_in_cm⁻¹": 110}, "structure": {"cell": {"a": 5.891}, "sites": [["Rb", "4a", 0, 0, 0], ["F", "4b", 0.5, 0.5, 0.5]], "relaxed_in": "revPBE", "starting_structure": "a measured one from the Crystallography Open Database"}, "notes_on_the_results": {"notes": ["Optical vibrations at Γ in cm⁻¹: 110 (×3). Its kinetic energy is 82% F and 18% Rb. In a polar crystal these are the transverse frequencies.", "Each element's frequency in cm⁻¹, if one of its atoms moved in every primitive cell, all in step, with the other atoms held, as a root mean square over sites and directions: Rb 47 and F 99. The root mean square of all the frequencies at Γ, with the three acoustic ones as zero, is 78 cm⁻¹."]}, "run_times": {"this_calculation": ["Our DFT code, revPBE DFPT Γ-point phonons with their ground state (2 atoms, 6×6×6 k-mesh): 2 s on 4 vCPUs (Intel Xeon)."]}}